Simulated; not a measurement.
{"about": "The threshold displacement energy is the least kinetic energy that one atom of a crystal has to be given for a defect to be left behind. It decides which ions and electrons damage the crystal in plasma etching, ion implantation and electron microscopy, and it depends strongly on the direction of the kick.", "case": "N, bonded to 3 Si, in Si2N2O (sinoite structure), kicked in one direction (random direction 2, along [0.34 0.45 −1], 51° from pointing at a bonded neighbour)", "series": ["Displacing N, bonded to 3 Si, in Si2N2O (sinoite structure), as the kick's direction (indexed in axes of about 8.9, 5.5 and 4.8 Å) changes", "Displacing an atom X, bonded to 3 A, in crystals A2X2Z of the sinoite structure, with the kick's direction fixed (random direction 2, along [0.34 0.45 −1], 51° from pointing at a bonded neighbour), as the crystal changes"], "method": "Born–Oppenheimer molecular dynamics in r²SCAN, in VASP (plane waves to 400 eV, the PAW files Si_GW, N_GW_new, O_GW_new, the Γ point alone, no spin, and Gaussian smearing of 0.1 eV), in a cell of 200 atoms at the lattice constants of r²SCAN. One atom of the relaxed crystal is given the kick, and our own velocity Verlet integrator moves the atoms on VASP's forces. Friction on the half of the atoms that lie farthest from the kick stands in for the rest of the crystal. A trajectory ends once every atom is back on a site of its own element, though not necessarily its first one, or once the damage has stopped changing. What is left is then relaxed, and counts as damage if an atom is still out of place and the cell lies over 0.5 eV above the perfect one. The kick is raised in strides of 20%, or more while no atom gets far, and the first stride that leaves damage is halved. Where an atom first went over 1.8 bonds and came back, at under two thirds of the threshold, the kicks 9.5% on either side are tried too.", "limits": "The nuclei are classical and start at rest, with no thermal or zero-point motion, which would blur the threshold. The electrons stay in their lowest state without spin, so excited states and doping play no part. The cell as a whole is neutral, though a vacancy and an interstitial in it can take opposite charges. Damage counts as lasting if it's still there at the end, however small the barrier to its healing, so much of it may not survive at room temperature. A stronger kick doesn't always leave more damage, and a narrow window of damage can be missed between the kicks that were tried, or below them.", "tests_of_the_method": "The cell's size, the friction and the rules for ending a trajectory were tested without DFT, on 180 thresholds in eight classical models of Si, diamond, SiC, GaN, CdTe, quartz and MgO, against longer runs in cells of about 4,000 atoms with no friction, and with the damage relaxed in both. Of the thresholds for any damage, 60% were the same and 86% within 20%, but 8% differed by over a factor of 1.5, and those for a vacancy and an interstitial did about as well. In the same models a search in steps of 9.5% found a lower window of damage in a tenth of the cases, a median 30% lower. The PAW files' errors at short range are from two free atoms' energy in r²SCAN, in VASP at 400 eV, less that with all electrons, in PySCF. Of 24 relaxed vacancy–interstitial pairs that were drawn at random (in Al2O3, AlN, GaAs, Ge, MgO, Si3N4, SiC, SiGe, SiO2), and run for 0.5 ps at about 250 K, 24 lasted. ", "lab_check": "In oxides this method missed its check against measurements. It sets r²SCAN's least threshold for a vacancy and an interstitial, over 10 to 16 directions, against one study's least threshold for each atom, as measured by irradiation with electrons: Al in Al2O3, 16.4 against 18 eV (−9%, Radiation Effects 74, 181 (1983)); O in Al2O3, 21.6 against 76 eV (−72%, Radiation Effects 74, 181 (1983)); O in MgO, 19.7 against 49 eV (−60%, J. Chem. Phys. 90, 807 (1989)). Other measurements for O in Al2O3 run from 40 to 90 eV. The median error is 60%, against a pass mark of 25%. Of the 3 pairs whose measured values differ by a factor of 1.5 or more, 3 are in the right order, against a mark of 80%, and the error in their log ratios is 81% of those ratios' size, against a mark of 50%. That is 3 of the 6 atoms that were planned, and the rest were left out for their cost and their little use in chips. Our damage may be among any element and has to last only a picosecond or less, whereas a measurement is put down to one element, and sees only defects that last far longer. The cause of the miss isn't known. These lowest pairs were each run for 0.5 ps at about 280 K and at 890 K. That of O in Al2O3 healed in one of its two runs, but the next lowest, at 23.7 eV, lasted, as did the other two.", "crystal_in_r²SCAN": {"name": "Si2N2O (sinoite structure)", "axes_in_which_directions_are_indexed_Å": {"a": [8.882, 0.0, 0.0], "b": [0.0, 5.493, 0.0], "c": [0.0, 0.0, 4.853]}, "volume_per_atom_Å³": 11.84, "masses_Da": {"Si": 28.08, "N": 14.01, "O": 16.0}, "shortest_distance_between_the_supercell's_images_Å": 14.3, "the_struck_atom's_bonds_Å": {"Si": [1.72, 1.72, 1.73]}, "the_struck_atom's_Bader_charge": -2.3, "mean_Bader_charges": {"Si": 3.12, "N": -2.3, "O": -1.63}}, "direction": {"name": "random direction 2, along [0.34 0.45 −1], 51° from pointing at a bonded neighbour", "unit_vector": [0.482, 0.396, -0.781], "atoms_near_its_line": [{"element": "Si", "ahead_Å": 1.08, "aside_Å": 1.34}, {"element": "N", "ahead_Å": 2.44, "aside_Å": 1.35}, {"element": "Si", "ahead_Å": 2.79, "aside_Å": 1.63}, {"element": "O", "ahead_Å": 3.61, "aside_Å": 1.43}]}, "threshold_displacement_energy_in_r²SCAN": {"for_any_lasting_damage": {"eV": 16.4, "between_eV": [15.7, 17.2]}, "for_a_vacancy_and_an_interstitial": {"eV": 16.4, "between_eV": [15.7, 17.2]}, "about": "Each is the middle of the two kicks that it lies between. The second needs an empty site: one that is left over when as many sites as possible are each given an atom of their own, within 0.8 of their shortest bond, or 0.65 for an atom of another element that has a nearer site. In this open network, an atom with up to four neighbours also fills its first site while it keeps half of them, and has no bond to its own element. And a left-over site with up to four neighbours counts as empty only if the changes in all the atoms' coordination numbers, taken without sign and with 2 more for each bond between anions, add up to more than its own number of neighbours. Otherwise the network is taken to have only switched bonds. The second is usually sought up to three times the first, or 153 eV. The first also counts switched bonds and swapped atoms, if they cost over 0.5 eV. Either counts damage among any of the crystal's elements, and not only the struck one."}, "kicks_tried_in_r²SCAN": [{"kick_eV": 11.9, "outcome": "no damage: the crystal healed", "farthest_move_of_the_struck_atom_Å": 1.54, "most_kinetic_energy_of_another_atom_eV": 0.6, "fs": 66, "steps": 42, "drift_in_energy_as_percent_of_the_kick": 0.6}, {"kick_eV": 14.3, "outcome": "no damage: the crystal healed", "farthest_move_of_the_struck_atom_Å": 1.82, "most_kinetic_energy_of_another_atom_eV": 0.8, "fs": 72, "steps": 48, "drift_in_energy_as_percent_of_the_kick": 1.0}, {"kick_eV": 15.7, "outcome": "no damage: the crystal healed", "farthest_move_of_the_struck_atom_Å": 2.06, "most_kinetic_energy_of_another_atom_eV": 0.8, "fs": 80, "steps": 54, "drift_in_energy_as_percent_of_the_kick": 0.1}, {"kick_eV": 17.2, "outcome": "damage (empty sites: 1 N; atoms between sites or sharing one: 1 O; atoms on another element's site: 1 N)", "farthest_move_of_the_struck_atom_Å": 3.94, "most_kinetic_energy_of_another_atom_eV": 0.7, "stored_energy_eV": 9.88, "fs": 279, "steps": 104, "drift_in_energy_as_percent_of_the_kick": 2.6}], "course_of_the_weakest_damaging_kick_in_r²SCAN": {"kick_eV": 17.2, "columns": ["fs", "the struck atom's distance from its site, Å", "its kinetic energy, eV", "the cell's potential energy, eV"], "rows": [[2.92, 0.44, 15.1, 2.08], [3.66, 0.54, 14.1, 3.04], [5.16, 0.75, 12.16, 4.78], [7.58, 1.04, 10.01, 6.36], [12.23, 1.5, 6.03, 9.77], [18.07, 1.9, 2.83, 12.51], [26.46, 2.28, 1.53, 13.09], [40.92, 2.73, 0.48, 15.0], [58.09, 3.01, 0.38, 14.37], [89.67, 3.49, 0.51, 13.61], [130.79, 3.86, 0.35, 13.35], [196.26, 3.4, 0.09, 12.84]], "highest_potential_energy": {"eV": 15.0, "as_percent_of_the_kick": 87, "fs": 40.9, "the_struck_atom's_distance_from_its_site_Å": 2.73}, "most_kinetic_energy_of_another_atom": {"element": "Si", "eV": 0.67, "fs": 9.4}, "closest_approaches_Å": {"N–N": 2.03, "N–O": 1.44, "N–Si": 1.45, "O–O": 2.53, "O–Si": 1.54, "Si–Si": 2.58}, "error_of_the_PAW_files_for_two_free_atoms_that_close_as_percent_of_the_kick": {"N–O": 0.3, "N–Si": 0.2, "O–Si": 0.3}}, "what_it_leaves_in_r²SCAN": {"kick_eV": 17.2, "the_struck_atom_ends": "on a site of O, 3.6 Å from its start", "empty_sites": [{"element": "N", "from_the_struck_atom's_site_Å": 0.0}], "atoms_out_of_place": 2, "those_atoms": [{"atom": "the struck N (number 4)", "moved_Å": 3.62, "nearest_site": "O", "from_that_site_Å": 0.45, "from_the_nearest_empty_site_or_its_periodic_image_Å": 3.62, "neighbours_Å": [["O", 1.55], ["Si", 1.68], ["Si", 1.68]]}, {"atom": "another O (number 128)", "moved_Å": 1.21, "nearest_site": "O", "from_that_site_Å": 1.21, "from_the_nearest_empty_site_or_its_periodic_image_Å": 4.4, "neighbours_Å": [["N", 1.55], ["Si", 1.83]]}], "atoms_that_took_a_like_atom's_site": 0, "stored_energy_eV": 9.88, "stored_as_percent_of_the_kick": 57}, "energies_by_method": {"about": "Single points in VASP, without spin, on the r²SCAN structures from the kick of 17.2 eV, each less the perfect cell's energy in the same method. They show how far the methods agree on the energies behind the threshold, and aren't thresholds themselves.", "potential_energy_of_its_highest_frame": {"r²SCAN": {"eV": 15.0}, "PBEsol": {"eV": 13.89, "percent_over_r²SCAN": -7.4}, "RPBE": {"eV": 13.79, "percent_over_r²SCAN": -8.1}, "HSE06": {"eV": 15.2, "percent_over_r²SCAN": 1.3}, "with_other_settings": {"r²SCAN on four k-points": {"eV": 15.0, "percent_over_r²SCAN": 0.0}}, "the_methods_agree_on_its_sign": true}, "energy_stored_in_the_relaxed_damage": {"r²SCAN": {"eV": 9.88}, "PBEsol": {"eV": 9.09, "percent_over_r²SCAN": -8.0}, "RPBE": {"eV": 9.04, "percent_over_r²SCAN": -8.5}, "HSE06": {"eV": 9.96, "percent_over_r²SCAN": 0.8}, "with_other_settings": {"r²SCAN on four k-points": {"eV": 9.89, "percent_over_r²SCAN": 0.1}}, "the_methods_agree_on_its_sign": true}, "spin": "In r²SCAN, a start from parallel moments on the atoms around the damage finds no lower state with spin."}, "projectiles_from_r²SCAN's_threshold_for_any_damage": {"about": "The least energy with which each could hand a free atom of this element 16.4 eV, in one head-on collision. These aren't a real ion's thresholds: it loses energy on its way in and pushes on several atoms at once, but in a compound can hand on more by way of another element's atom.", "ions_eV": {"H": 65.5, "He": 23.7, "B": 16.7, "F": 16.8, "Ar": 21.3, "As": 30.9, "Xe": 47.1}, "electron_keV": 95.7}, "structures": {"about": "Lengths are in Å, positions are Cartesian, and atoms are counted from 0.", "primitive_cell": {"symbols": ["Si", "Si", "Si", "Si", "N", "N", "N", "N", "O", "O"], "cell": [[4.4412, -2.7465, 0.0], [4.4412, 2.7465, 0.0], [0.0, 0.0, 4.8528]], "positions": [[1.5688, -0.8306, 0.0012], [7.3137, 0.8306, 2.4276], [7.3137, -0.8306, 0.0012], [1.5688, 0.8306, 2.4276], [1.9322, -0.6825, 1.6759], [6.9502, 0.6825, 4.1023], [6.9502, -0.6825, 1.6759], [1.9322, 0.6825, 4.1023], [4.4412, 1.5741, 4.5989], [4.4412, -1.5741, 2.1725]]}, "struck_atom_of_the_primitive_cell": 4, "supercell_in_primitive_vectors": [[2, 0, 2], [-2, -1, 1], [2, -2, -2]], "struck_atom_of_the_supercell": {"number": 4, "starts_at": [-6.95, -0.683, 6.529]}, "supercell_after_the_kick_of_17.2_eV": {"symbols": ["Si", "Si", "Si", "Si", "N", "N", "N", "N", "O", "O", "Si", "Si", "Si", "Si", "N", "N", "N", "N", "O", "O", "Si", "Si", "Si", "Si", "N", "N", "N", "N", "O", "O", "Si", "Si", "Si", "Si", "N", "N", "N", "N", "O", "O", "Si", "Si", "Si", "Si", "N", "N", "N", "N", "O", "O", "Si", "Si", "Si", "Si", "N", "N", "N", "N", "O", "O", "Si", "Si", "Si", "Si", "N", "N", "N", "N", "O", "O", "Si", "Si", "Si", "Si", "N", "N", "N", "N", "O", "O", "Si", "Si", "Si", "Si", "N", "N", "N", "N", "O", "O", "Si", "Si", "Si", "Si", "N", "N", "N", "N", "O", "O", "Si", "Si", "Si", "Si", "N", "N", "N", "N", "O", "O", "Si", "Si", "Si", "Si", "N", "N", "N", "N", "O", "O", "Si", "Si", "Si", "Si", "N", "N", "N", "N", "O", "O", "Si", "Si", "Si", "Si", "N", "N", "N", "N", "O", "O", "Si", "Si", "Si", "Si", "N", "N", "N", "N", "O", "O", "Si", "Si", "Si", "Si", "N", "N", "N", "N", "O", "O", "Si", "Si", "Si", "Si", "N", "N", "N", "N", "O", "O", "Si", "Si", "Si", "Si", "N", "N", "N", "N", "O", "O", "Si", "Si", "Si", "Si", "N", "N", "N", "N", "O", "O", "Si", "Si", "Si", "Si", "N", "N", "N", "N", "O", "O"], "cell": [[8.8825, -5.4931, 9.7056], [-13.3237, 2.7465, 4.8528], [0.0, -10.9861, -9.7056]], "positions": [[-7.31, -0.82, 4.89], [-1.51, 0.84, 7.3], [-1.53, -0.82, 4.85], [-7.29, 0.88, 7.26], [-4.35, 1.25, 4.91], [-1.9, 0.69, 8.97], [-1.91, -0.67, 6.53], [-6.94, 0.67, 8.92], [-4.42, 1.54, 9.43], [-4.46, -1.49, 7.01], [-7.3, -6.33, -0.01], [-1.6, -4.66, 2.44], [-1.58, -6.31, 0.01], [-7.32, -4.66, 2.42], [-6.96, -6.18, 1.67], [-1.96, -4.8, 4.11], [-1.95, -6.17, 1.68], [-6.95, -4.81, 4.1], [-4.45, -3.9, 4.6], [-4.44, -7.07, 2.17], [-2.87, -3.56, 0.0], [2.86, -1.97, 2.43], [2.86, -3.6, 0.03], [-2.87, -1.9, 2.43], [-2.52, -3.42, 1.68], [2.54, -2.07, 4.1], [2.43, -3.45, 1.68], [-2.51, -2.04, 4.11], [0.03, -1.23, 4.6], [-0.03, -4.33, 2.19], [-2.88, -3.55, 4.86], [2.88, -1.93, 7.28], [2.86, -3.59, 4.86], [-2.87, -1.88, 7.27], [-2.54, -3.41, 6.54], [2.52, -2.07, 8.95], [2.5, -3.44, 6.53], [-2.52, -2.04, 8.95], [0.01, -1.2, 9.45], [-0.01, -4.31, 7.04], [-2.88, -3.56, 9.7], [2.9, -1.94, 12.14], [2.86, -3.58, 9.72], [-2.86, -1.92, 12.14], [-2.53, -3.44, 11.38], [2.56, -2.05, 13.82], [2.41, -3.4, 11.36], [-2.48, -2.07, 13.81], [0.02, -1.19, 14.29], [-0.03, -4.35, 11.86], [1.6, -0.84, 0.0], [7.32, 0.81, 2.4], [7.41, -0.88, -0.11], [1.61, 0.82, 2.42], [2.01, -0.69, 1.67], [6.96, 0.67, 4.09], [6.91, -0.68, 1.63], [1.94, 0.68, 4.1], [4.45, 1.56, 4.57], [4.46, -1.8, 2.12], [-2.79, -9.1, -4.81], [2.87, -7.41, -2.43], [2.88, -9.07, -4.86], [-2.85, -7.41, -2.42], [-2.39, -8.89, -3.15], [2.5, -7.57, -0.75], [2.54, -8.93, -3.18], [-2.52, -7.55, -0.74], [-0.01, -6.65, -0.26], [0.05, -9.83, -2.67], [-2.86, -9.07, 0.0], [2.86, -7.41, 2.43], [2.88, -9.08, 0.01], [-2.88, -7.42, 2.43], [-2.51, -8.93, 1.68], [2.5, -7.56, 4.11], [2.52, -8.93, 1.68], [-2.52, -7.56, 4.11], [-0.02, -6.66, 4.59], [0.01, -9.8, 2.18], [-2.87, -9.08, 4.85], [2.87, -7.4, 7.29], [2.87, -9.07, 4.86], [-2.88, -7.41, 7.28], [-2.51, -8.92, 6.53], [2.49, -7.55, 8.96], [2.53, -8.92, 6.54], [-2.52, -7.56, 8.96], [-0.01, -6.65, 9.45], [0.02, -9.78, 7.04], [1.55, -6.33, -4.86], [7.32, -4.64, -2.43], [7.31, -6.31, -4.84], [1.56, -4.67, -2.42], [1.91, -6.19, -3.18], [6.95, -4.79, -0.74], [6.95, -6.17, -3.16], [1.96, -4.83, -0.76], [4.45, -4.01, -0.03], [4.44, -7.04, -2.67], [1.56, -6.34, 0.0], [7.31, -4.63, 2.39], [7.3, -6.32, -0.02], [1.53, -4.69, 2.44], [1.91, -6.19, 1.68], [6.92, -4.79, 4.05], [6.91, -6.13, 1.66], [1.92, -4.82, 4.11], [4.43, -3.93, 4.59], [4.43, -7.04, 2.18], [1.55, -6.33, 4.86], [7.32, -4.66, 7.27], [7.3, -6.31, 4.83], [1.56, -4.66, 7.28], [1.91, -6.18, 6.53], [6.95, -4.81, 8.94], [6.95, -6.16, 6.5], [1.93, -4.81, 8.95], [4.44, -3.91, 9.51], [4.44, -7.03, 7.05], [1.56, -6.31, 9.71], [7.37, -4.65, 12.12], [7.33, -6.31, 9.71], [1.54, -4.66, 12.15], [1.92, -6.17, 11.39], [7.09, -4.78, 13.8], [6.96, -6.17, 11.38], [1.8, -4.8, 13.87], [4.17, -4.02, 13.12], [4.44, -7.07, 11.88], [5.99, -3.57, 4.85], [11.77, -1.92, 7.28], [11.78, -3.58, 4.86], [6.02, -1.92, 7.27], [6.39, -3.42, 6.51], [11.4, -2.07, 8.96], [11.41, -3.43, 6.53], [6.38, -2.07, 8.94], [8.88, -1.18, 9.45], [8.89, -4.3, 7.04], [1.58, -11.82, -4.85], [7.31, -10.16, -2.43], [7.34, -11.82, -4.87], [1.61, -10.17, -2.42], [1.96, -11.68, -3.18], [6.95, -10.31, -0.75], [6.95, -11.67, -3.2], [1.96, -10.32, -0.74], [4.45, -9.41, -0.27], [4.45, -12.58, -2.7], [1.58, -11.83, 0.02], [7.31, -10.16, 2.42], [7.31, -11.82, 0.01], [1.58, -10.17, 2.43], [1.95, -11.68, 1.69], [6.95, -10.3, 4.1], [6.94, -11.67, 1.68], [1.93, -10.3, 4.11], [4.44, -9.4, 4.58], [4.45, -12.55, 2.07], [1.6, -11.83, 4.85], [7.3, -10.14, 7.28], [7.29, -11.82, 4.85], [1.59, -10.15, 7.28], [1.94, -11.67, 6.53], [6.94, -10.3, 8.96], [6.94, -11.65, 6.53], [1.94, -10.3, 8.96], [4.44, -9.38, 9.44], [4.46, -12.6, 7.02], [6.01, -9.07, -0.01], [11.74, -7.4, 2.43], [11.74, -9.06, 0.0], [5.99, -7.4, 2.42], [6.38, -8.9, 1.67], [11.37, -7.55, 4.1], [11.38, -8.91, 1.68], [6.37, -7.55, 4.09], [8.87, -6.62, 4.56], [8.88, -9.81, 2.17], [6.01, -9.07, 4.85], [11.74, -7.43, 7.27], [11.74, -9.07, 4.85], [6.01, -7.39, 7.28], [6.37, -8.9, 6.52], [11.41, -7.59, 8.96], [11.37, -8.94, 6.52], [6.4, -7.55, 8.95], [8.91, -6.65, 9.47], [8.88, -9.79, 7.05], [6.02, -14.56, 0.01], [11.77, -12.9, 2.43], [11.79, -14.57, 0.0], [5.99, -12.93, 2.43], [6.46, -14.4, 1.65], [11.39, -13.05, 4.1], [11.44, -14.42, 1.68], [6.34, -13.06, 4.11], [8.87, -12.18, 4.58], [8.94, -15.35, 2.1]]}}, "run_times": ["r²SCAN relaxation of the crystal's own cell in VASP (10 atoms): 422 s on 16 vCPUs (Intel Xeon).", "r²SCAN relaxation in VASP (200 atoms): 617 s on 32 vCPUs (Intel Xeon).", "a leg of a r²SCAN trajectory in VASP, 6 runs (200 atoms): 576 to 3,669 s each on 32 vCPUs (AMD EPYC, Intel Xeon).", "r²SCAN relaxation after a trajectory, in VASP (200 atoms): 818 s on 32 vCPUs (Intel Xeon).", "single points in VASP (r²SCAN, PBEsol, RPBE), 3 runs (200 atoms): 278 to 361 s each on 32 vCPUs (AMD EPYC).", "single point in VASP (r²SCAN), 4 runs (200 atoms): 380 to 741 s each on 32 vCPUs (AMD EPYC, Intel Xeon).", "single points in VASP (r²SCAN, HSE06), 3 runs (200 atoms): 1,436 to 1,722 s each on 32 vCPUs (AMD EPYC, Intel Xeon).", "r²SCAN single point in VASP, with Bader's charges by critic2 (200 atoms): 233 s on 32 vCPUs (AMD EPYC)."]}